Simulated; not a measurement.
{"formula": "BaZrS3", "space_group": "C2/m", "property": "electric field gradients and quadrupole couplings", "method": {"name": "r²SCAN+rVV10", "program": "dft", "known_error": "In our tests on 74 crystals, 83 quadrupole couplings of various elements lay typically 10% from the measured ones, and within 25% four times in five, though small ones can be far off."}, "notes": ["The gradients are for atoms at rest. Vzz is the tensor's principal value of largest size. A coupling is the size of eQVzz/h, for the isotope's tabulated quadrupole moment Q (Stone, IAEA, INDC(NDS)-0833, 2021). A site's number counts its element's sites in the structure's order."], "caution": "The crystal's structure or ground state is in some doubt; see the notes after the results.", "values": {"sites": {"Ba": {"Vzz_1e21_V_per_m2": 5.16, "asymmetry": 0.61, "isotope": "137Ba", "quadrupole_coupling_size_MHz": 29.4, "highest_NQR_line_MHz": 15.6}, "Zr1": {"Vzz_1e21_V_per_m2": -6.36, "asymmetry": 0.5, "isotope": "91Zr", "quadrupole_coupling_size_MHz": 27.1, "highest_NQR_line_MHz": 7.77}, "Zr2": {"Vzz_1e21_V_per_m2": -6.13, "asymmetry": 0.51, "isotope": "91Zr", "quadrupole_coupling_size_MHz": 26.1, "highest_NQR_line_MHz": 7.48}, "S1": {"Vzz_1e21_V_per_m2": 0.86, "asymmetry": 0.2, "Vzz_axis": "at 74° to its shortest bond (to Zr)", "isotope": "33S", "quadrupole_coupling_size_MHz": 1.44, "highest_NQR_line_MHz": 0.726}, "S2": {"Vzz_1e21_V_per_m2": 1.38, "asymmetry": 0.58, "Vzz_axis": "at 69° to its shortest bond (to Zr)", "isotope": "33S", "quadrupole_coupling_size_MHz": 2.32, "highest_NQR_line_MHz": 1.22}}}, "structure": {"cell": {"a": 11.947, "b": 6.866, "c": 6.343, "beta": 100.54}, "sites": [["Ba", "4i", 0.3347, 0, 0.2664], ["Zr", "2a", 0, 0, 0], ["Zr", "2c", 0, 0, 0.5], ["S", "4i", 0.1711, 0, 0.8108], ["S", "8j", 0.0863, 0.2527, 0.2817]], "relaxed_in": "r²SCAN+rVV10", "starting_structure": "a calculated one from the Alexandria database"}, "ground_state": {"method": "r²SCAN+rVV10", "program": "dft", "energy_above_hull_meV_per_atom": 65, "magnetic_order": "none"}, "notes_on_the_results": {"notes": ["By Löwdin's projections, S1's p orbital along the axis of Vzz holds 1.56 electrons, and the two across it 1.58 each on average; S2's p orbital along the axis of Vzz holds 1.56 electrons, and the two across it 1.58 each on average. These counts move charge from anions to cations, so they compare only between sites with like neighbours, and to about 0.03 electron. In our tests an imbalance of under 0.2 electron followed the gradient poorly.", "The remaining notes are on the crystal's structure and ground state.", "The crystal lies 65 meV per atom above another structure of this formula, one from the Materials Project in space group Pnma.", "In r²SCAN+rVV10, a gap as narrow as this crystal's is often half the real one, or less."]}, "run_times": {"this_property": ["r²SCAN+rVV10 single point with electric field gradients (10 atoms, 160 k-points): 7 s on 16 vCPUs (Intel Xeon).", "r²SCAN+rVV10 single point (10 atoms, 160 k-points): 5 s on 16 vCPUs (AMD EPYC).", "Together these used 3.2 vCPU-minutes."]}}